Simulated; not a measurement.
{"formula": "BaAgP", "space_group": "I4_1md", "property": "relaxed structure and formation energy", "method": {"name": "r²SCAN+rVV10", "program": "dft"}, "notes": ["A learned potential took the relaxation's first steps, and DFT finished it. No distortion of lower symmetry was looked for, except any that an order of spins or orbitals brings, so the crystal may be unstable against one.", "The hull is built from a list of measured and predicted phases of these elements, in the same method. Most of those were relaxed by a learned potential and then loosely by DFT, which in a few left the potential's cell as it was.", "In our tests the cohesive energies of 22 transition metals missed by 0.4 eV per atom on average, and a compound carries its elements' errors in proportion.", "The formation energy is relative to bcc Ba, fcc Ag and black P (measured enthalpies usually start from red P or else from white P, which lies higher)."], "caution": "Some of these results are doubtful; see the notes after them.", "values": {"formation_energy_eV_per_atom": -0.856, "energy_above_hull_meV_per_atom": 36, "cohesive_energy_eV_per_atom": 3.84, "band_gap_eV": 0.44, "gap_is_direct": true, "least_direct_gap_eV": 0.44, "density_g_per_cm3": 5.96, "volume_Å3_per_atom": 25.67, "magnetic_order": "none", "dimensions_of_bonding": 3, "is_polar": true, "nearest_neighbours_Å": {"Ag–P": 2.57, "Ba–Ag": 3.39}, "neighbours": {"Ba": "6 Ag (2 at 3.39 and 4 at 3.42 Å) and 6 P at 3.41 Å [BaP₆ trigonal prism]", "Ag": "3 P (2 at 2.57 and 1 at 2.58 Å) and 6 Ba (2 at 3.39 and 4 at 3.42 Å) [AgP₃ trigonal plane]", "P": "3 Ag (2 at 2.57 and 1 at 2.58 Å) and 6 Ba at 3.41 Å"}, "lowest_mixture_of_other_formulas": [{"formula": "Ba5P4", "space_group": "Cmce", "share_of_atoms": 0.375, "formation_energy_eV_per_atom": -1.291, "structure_is_from": "the Materials Project"}, {"formula": "Ag", "share_of_atoms": 0.333}, {"formula": "Ba3P4", "space_group": "Fdd2", "share_of_atoms": 0.292, "formation_energy_eV_per_atom": -1.186, "structure_is_from": "the Materials Project"}], "energy_above_that_mixture_meV_per_atom": -26}, "measured": ["Measured on BaAgP (P63/mmc): volume 25.76 Å³/atom (diffraction)."], "structure": {"cell": {"a": 4.468, "c": 15.429}, "sites": [["Ba", "4a", 0, 0, 0], ["Ag", "4a", 0, 0, 0.4154], ["P", "4a", 0, 0, 0.5829]], "relaxed_in": "r²SCAN+rVV10", "before_relaxation": {"source": "a calculated one from the Alexandria database", "space_group": "I4_1md", "cell": {"a": 4.528, "c": 15.59}, "sites": [["Ba", "4a", 0, 0, 0], ["Ag", "4a", 0, 0, 0.4155], ["P", "4a", 0, 0, 0.583]]}}, "notes_on_the_results": {"notes": ["With a gap as narrow as this crystal's, r²SCAN+rVV10 can put the wrong valley lowest, as it does in Ge.", "Through its 6 P, Ba shares faces with 2 Ba, edges with 6 Ba and 6 Ag, and corners with 12 Ba (Ba–P–Ba 135 to 136°) and 6 Ag. Through its 3 P, Ag shares edges with 6 Ba, and corners with 6 Ba and 6 Ag (Ag–P–Ag 120 to 121°).", "The crystal lies 36 meV per atom above another structure of this formula, a measured one (COD 7209317) in space group P6_3/mmc. That structure has a formation energy of −0.892 eV per atom and 25.7 Å³ per atom, and is listed with 6 atoms in its primitive cell. On its own mesh of k-points, that structure's gap is 0.5 eV in r²SCAN+rVV10 (a full calculation, which looks between those k-points, may find it up to 1 eV narrower, or closed).", "No moments survive from a start with parallel spins.", "The band gap is direct, at Γ. The valence bands are as high at a point near k = (0.1, 0, 0), to within 0.01 eV. Here k is in the reciprocal axes of the conventional cell.", "In r²SCAN+rVV10, a gap as narrow as this crystal's is often half the real one, or less."], "on_the_method": {"known_error": "On compounds with a large volume per atom in our tests, it missed measured formation enthalpies by 0.06 eV per atom and volumes by 1.7% on average. Its competing phases and elements may have used any of our builds. Put on one zero, their energies agreed within 0.13 meV per atom in nine of ten, but about one magnetic run in fifty ended in another state."}}, "run_times": {"relaxation_and_ground_state": ["The learned potential PET-MAD, first guess at the structure, which DFT may not use (6 atoms): 11 s on 4 vCPUs (AMD EPYC).", "r²SCAN+rVV10 single point, 3 runs (6 atoms): from 10 s (243 k-points) to 13 s (75 k-points, spin-polarised) on 4 vCPUs (AMD EPYC), summing to 34 s.", "r²SCAN+rVV10 relaxation (6 atoms, 147 k-points, 5 steps): 12 s on 4 vCPUs (AMD EPYC).", "r²SCAN+rVV10 single point with band energies, 2 runs (6 atoms, 147 k-points): 10 s (bands at 29 k-points) and 15 s (bands at 87 k-points) on 4 vCPUs (AMD EPYC).", "Together these used 5.5 vCPU-minutes."]}}